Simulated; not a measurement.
{"formula": "MgAu2Zn", "space_group": "P4/mmm", "property": "orbital make-up of the electronic states", "method": {"name": "r²SCAN, with Löwdin's projections of the states", "program": "our DFT code", "known_error": "In our tests on 61 crystals, our DFT code and VASP agreed within 0.05 eV on a centre and 1 point on a share nine times in ten, but another choice of orbitals often changes a share by 10 to 60% of itself, and typically moves a centre by 0.1 eV, or by 0.3 for an early metal's d and 0.7 for a metal's p."}, "notes": ["Our DFT code projects the states on free atoms' orbitals, made orthogonal by Löwdin's method, and our own script averages over energy, so counts and shares are approximate.", "A shell's centre is the mean energy of the middle 80% of its filled states, over all its element's atoms, and its marks are the means around their 10% and 90% points. Its count includes its share of the bonds, so a formally empty shell has one too.", "In our tests against measurement (in arXiv:1505.05245 and arXiv:2007.11150), r²SCAN put the d states of Zn and Cd 1.6 to 3.2 eV too high.", "Energies are from the Fermi level, and states are counted down to −12 eV, or −17 for Zn 3d. A shell may have gaps between its marks, so its centre is a mean and needn't be a level. Weight in a distant band can pull a mark far out, and the centre too.", "Densities of states are of both spins, and are converged to about 5%, except beside narrow peaks and in dips. Those at the Fermi level are averaged over about 0.1 eV, so beside a steep edge they take in its tail.", "These states are calculated without spin–orbit coupling, which would split Au 5d."], "caution": "Some of these results are doubtful; see the notes after them.", "structure": {"cell": {"a": 4.418, "c": 3.373}, "sites": [["Mg", "1a", 0, 0, 0], ["Au", "2e", 0, 0.5, 0.5], ["Zn", "1c", 0.5, 0.5, 0]], "relaxed_in": "r²SCAN", "starting_structure": "a calculated one from the Open Quantum Materials Database"}, "values": {"filled_shells": {"Au 5d": {"electrons_per_atom": 9.8, "centre_eV": -5.12, "lower_mark_eV": -6.6, "upper_mark_eV": -3.8}, "Zn 3d": {"electrons_per_atom": 10.0, "centre_eV": -7.76, "lower_mark_eV": -8.0, "upper_mark_eV": -6.8}}, "states_at_the_fermi_level_per_eV_per_atom": 0.25, "mean_states_per_eV_per_atom_in_ranges_from_the_fermi_level": {"−1.5 to 0 eV": 0.27, "−0.3 to 0 eV": 0.25, "0 to 0.3 eV": 0.23, "0 to 1.5 eV": 0.24}, "shares_at_the_fermi_level_percent": {"Au 5d": 10, "Zn 3d": 1, "the rest": 89}, "states_at_the_fermi_level_per_eV_per_atom_of_its_element": {"Au 5d": 0.051, "Zn 3d": 0.005}}, "ground_state": {"method": "r²SCAN", "program": "our DFT code", "energy_above_hull_meV_per_atom": 17, "magnetic_order": "none"}, "notes_on_the_results": {"notes": ["Within 1.5 eV of the Fermi level the density of states, per eV and atom and averaged over about 0.1 eV, is highest (0.29) at −1.20 eV. Within 1.5 eV of the Fermi level it is lowest (0.23) at +0.35 eV.", "The rest of the states lies in shells that aren't named, such as most elements' outer s, or in no orbital, as between the atoms. At the Fermi level it is so large that the named shells are a poor description. Most metals' empty p shells aren't projected on, so their neighbours' counts and shares take in part of that weight.", "The remaining notes are on the crystal's structure and ground state.", "The crystal lies 17 meV per atom above another structure of this formula, one from OQMD in space group P6_3/mmc."]}, "run_times": {"this_property": ["Our DFT code, r²SCAN single point with density of states (4 atoms, 704 k-points, 4,275-point k-mesh for the density of states): 47 s on 4 vCPUs (Intel Xeon)."]}}